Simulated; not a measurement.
{"formula": "AgGa2Sn2", "space_group": "P4/mbm", "property": "Mössbauer parameters", "of": {"nucleus": "119Sn"}, "method": {"name": "r²SCAN", "program": "dft", "known_error": "In our tests its isomer shifts missed 27 measured ones by 0.12 mm/s on average, and its splittings were typically a quarter off, and too large for tin(II)."}, "notes": ["The parameters are for atoms at rest. Velocities are for the γ ray of 23.87 keV. The splitting has the sign of eQVzz, for the excited level's tabulated quadrupole moment Q of −132 mb (Stone, IAEA, INDC(NDS)-0833, 2021).", "The isomer shift is against CaSnO₃ or SnO₂, from the density at the nucleus by a straight line that is fitted to the measured shifts of 27 sites. How well it ranks similar crystals hasn't been tested.", "Spin–orbit coupling is left out, which can move the gradients at and beside Sn. In our tests it moved some heavy elements' by next to nothing, and Bi's in Bi₂Se₃ by over half.", "The remaining notes are on the crystal's structure and ground state.", "r²SCAN puts grey tin, the reference for Sn, about 0.1 eV per atom too far below white tin, the metal (against the real difference in Mehl et al., arXiv:2010.07168). So a metal's formation energy can be about 0.1 eV too high for each Sn atom, as our fit to measured intermetallics also finds, with a wide scatter. That changes its energy above the hull only where elemental Sn is a competing phase."], "structure": {"cell": {"a": 7.079, "c": 4.345}, "sites": [["Ag", "2a", 0, 0, 0], ["Ga", "4g", 0.1298, 0.6298, 0], ["Sn", "4h", 0.3168, 0.8168, 0.5]], "relaxed_in": "r²SCAN", "starting_structure": "a calculated one from the Alexandria database"}, "values": {"sites": {"Sn": {"isomer_shift_mm_per_s": 2.88, "quadrupole_splitting_mm_per_s": -0.66, "Vzz_1e21_V_per_m2": 7.95, "asymmetry": 0.06, "Vzz_axis": "at right angles to c"}}}, "ground_state": {"method": "r²SCAN", "program": "dft", "energy_above_hull_meV_per_atom": 192, "magnetic_order": "none"}, "notes_on_the_results": {"notes": ["By Löwdin's projections, Sn's valence shell holds 1.57 s and 2.23 p electrons, of which the p orbital along the axis of Vzz holds 0.74 electrons, and the two across it 0.75 each on average. These counts move charge from anions to cations, so they compare only between sites with like neighbours, and to about 0.03 electron. In our tests an imbalance of under 0.2 electron followed the gradient poorly. In a few test crystals an s electron was worth about +3.6 mm/s of shift, and a p electron −0.4."]}, "run_times": {"this_property": ["r²SCAN single point with electric field gradients, 2 runs (10 atoms): 16 s (882 k-points) and 38 s (1,792 k-points) on 16 vCPUs (Intel Xeon).", "r²SCAN single point (10 atoms, 400 k-points): 40 s on 4 vCPUs (Intel Xeon).", "Together these used 17 vCPU-minutes."]}}